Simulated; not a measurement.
{"formula": "CrF3", "space_group": "R-3c", "property": "surface energy and band edges", "of": {"face": "(1 0 -1 4)", "terminations": ["half a plane of CrF, with F at 0.97 Å beneath it as cut", "half a plane of CrF, with F at 0.97 Å beneath it as cut"]}, "method": {"name": "r²SCAN+U (U = 1 eV on Cr) on a slab, with HSE06 for the band edges that are marked so", "program": "dft", "known_error": "Magnets with a gap are untested, and on ten faces of other crystals ionisation energies were on average 0.8 eV too low in r²SCAN and 0.4 eV off in HSE06, and up to 1.7 and 1.1 too low. No slab in those tests had a U."}, "notes": ["The slab was started in the crystal's magnetic order, and no other was tried at the face.", "The band edges are the crystal's own, and leave out the face's states in the gap, which either side may hold.", "The moments are sizes, for each element's outermost atoms, however deep those lie. Each is within a sphere whose radius is about 0.4 of its atom's shortest bond, so a change in that bond at the face changes the value by that alone.", "The cut leaves half of one plane on each side, and a face that ends in a whole plane can have very different values.", "The cut breaks 16.9 Cr–F (1.91 Å) bonds per nm², for the two new faces together.", "The slab's two sides end in the same planes, but their atoms may lie differently, so its energy and stress are their means, and any pair of numbers has one for each.", "With a U, the d or f electrons at a face may have several states, and no other was sought.", "The slab is bare and stoichiometric. A learned potential (PET-OMat) chose its cut and starting positions, from which r²SCAN+U relaxed it, with its middle held. A reconstruction may have been missed.", "The remaining notes are on the crystal's structure and ground state.", "In our tests on five chlorides and bromides, the gap in r²SCAN with a U was up to 1.5 eV too narrow. We have tested no fluoride, whose gap may be several eV too narrow.", "r²SCAN+U can choose the wrong magnetic order, or give one to a crystal that really has none."], "caution": "Some of these results are doubtful; see the notes after them.", "values": {"mean_surface_energy_J_per_m2": 0.98, "ionisation_energy_eV": [10.2, 10.22], "electron_affinity_eV": [6.63, 6.66], "ionisation_energy_hse06_eV": [11.51, 11.53], "electron_affinity_hse06_eV": [6.2, 6.22], "filled_surface_states_above_valence_top_eV": 1.44, "mean_tensile_surface_stress_averaged_over_directions_N_per_m": -1.0, "outer_atoms_move_out_from_slab_middle_A": [{"F": 0.76, "Cr": -0.97}, {"F": 0.75, "Cr": -0.98}], "moment_within_spheres_of_topmost_atoms_μB": [{"Cr": 2.21}, {"Cr": 2.21}], "their_moment_within_spheres_in_the_crystal_μB": [{"Cr": 2.4}, {"Cr": 2.4}]}, "structure": {"cell": {"a": 4.916, "c": 13.296}, "sites": [["Cr", "6b", 0, 0, 0], ["F", "18e", 0.3685, 0, 0.25]], "relaxed_in": "r²SCAN+U (U = 1 eV on Cr)", "starting_structure": "a measured one from the Crystallography Open Database", "slab": {"atoms": 48, "thickness_A": 15.7, "surface_cell": {"a": 4.92, "b": 7.2, "gamma": 90.0}}}, "ground_state": {"method": "r²SCAN+U", "program": "dft", "energy_above_hull_meV_per_atom": 0, "magnetic_order": "antiferromagnetic"}, "notes_on_the_results": {"notes": ["Relaxing forms new Cr–F bonds of 1.91 Å in place of severed ones.", "It moves Cr atoms by up to 2.2 Å, so the values are of a face that has rearranged, and may no longer end as it was cut.", "The surface stress isn't converged with thickness: a thinner slab gives -0.8 N/m.", "The remaining notes are on the crystal's structure and ground state.", "In rougher runs, whose k-points may differ, another magnetic order lies only 2.6 meV per Cr above the one that is given, and has a gap in r²SCAN+U that is about 0.5 eV narrower."]}, "run_times": {"this_property": ["The learned potential PET-OMat, first guess at the structure, which DFT may not use (8 atoms): 14 s on 4 vCPUs (AMD EPYC).", "The learned potential PET-OMat, screening and relaxations of candidate slabs, 3 runs (at most 96 atoms): from 71 s (1 face) to 7.3 min (13 faces) on 16 vCPUs (AMD EPYC), summing to 10 min.", "r²SCAN+U single point, 12 runs (spin-polarised): from 9 s (24 atoms, 9 k-points, cell with vacuum) to 6.5 min (48 atoms, 88 k-points, cell with vacuum) on 16 vCPUs (AMD EPYC), summing to 12 min.", "r²SCAN+U single point, 3 runs (8 atoms, spin-polarised): from 7 s (140 k-points) to 9 s (150 k-points) on 4 vCPUs, summing to 23 s.", "r²SCAN+U relaxation in a fixed cell, 6 runs (spin-polarised, cell with vacuum): from 26 s (24 atoms, 16 k-points, 5 steps) to 73 s (48 atoms, 12 k-points, 5 steps) on 16 vCPUs (AMD EPYC), summing to 5.1 min.", "r²SCAN+U single point with band energies, 3 runs (spin-polarised, cell with vacuum): from 79 s (40 atoms, 20 k-points, bands at 38 k-points) to 2.1 min (64 atoms, 12 k-points, bands at 29 k-points) on 16 vCPUs (AMD EPYC), summing to 5.2 min.", "r²SCAN+U single point with band energies, 2 runs (8 atoms, bands at 1 k-point, spin-polarised): 6 s (4×4×4 k-mesh) and 7 s (108 k-points) on 4 vCPUs (AMD EPYC).", "HSE06 single point with band energies (8 atoms, 4×4×4 k-mesh, bands at 1 k-point, spin-polarised): 8 s on 16 vCPUs (AMD EPYC).", "HSE06 single point, 3 runs (spin-polarised, cell with vacuum): from 6.3 min (24 atoms, 9 k-points) to 15 min (32 atoms, 6 k-points) on 16 vCPUs (AMD EPYC), summing to 36 min.", "Together these used 18 vCPU-hours.", "These runs were for 3 cuts of its faces together."]}}